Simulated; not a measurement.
{"material": "amorphous SiO₂/largely crystalline HfO₂ with an oxide layer of 75% Gd and 25% Sr", "family": "dipole layers between amorphous silica and largely crystalline hafnia", "design": {"dopant": "Sr", "codopant": "Gd", "share": 75}, "added_cations_1e14_per_cm2": {"Gd": 5.44, "Sr": 1.81}, "method": "Learned potentials made this structure. NEP89 quenched the two films, and PET-MAD relaxed them, and then, with every mass set to 25 u, melted the middle of the stack at 5000 K, held it at 3200 K for 4.5 ps, cooled it to 1400 K in 9 ps and then to 100 K, and relaxed it. r²SCAN in VASP at 420 eV (PAW, Γ point, dipole correction) then relaxed it for up to 12 steps, towards 0.12 eV/Å. Atoms tagged 0 stayed where the potentials put them, and those tagged 2 moved as one body. A threshold shift is the vacuum step of a blank, which is the same stack with a layer of HfO₂, less this stack's. The learned potential is poor for open 4f shells, so it melted Y in place of Gd, and only the DFT relaxation tells the two apart. There Gd is trivalent, with its 4f electrons held in the core, so their levels are left out of the gap. Our DFT code has no PAW file of Eu, Gd or Yb with 4f in the core, so VASP calculated these cells. The undoped ones are our DFT code's.", "check_against_measurements": "This method missed its check: for six elements, differences between mean shifts were 0.32 V off, where 0.25 was allowed and predicting no change gives 0.44. That supports a large change's direction, and not its size. The other quantities are unchecked. Measured with Gd alone, in other stacks: about −0.35 V from a cap of unknown dose, though +0.11 V without the gate's silicon overlayer (Caraveo-Frescas et al., Applied Physics Letters, 2012). Measured with Sr alone, in other stacks: the most negative of five caps of unknown dose (Kirsch et al., Applied Physics Letters, 2008), whose shifts were 0.25 to 0.6 V in size (Sivasubramani et al., VLSI Symposium 2007).", "limits": "There is no silicon channel, gate metal or fixed charge, and the layer was put at the interface by hand. The potentials have no explicit long-range electrostatics. PET-MAD's energies favour large dipoles more than r²SCAN's do, so it probably exaggerates differences between layers. The slab's free faces can set its gap. The melt's height is fixed by an assumed volume for each oxide, which the added thickness mostly repeats.", "note": "This is one small glass. Its step scatters from glass to glass by 0.6 to 1.2 V, depending on the layer, so only the mean of many is a prediction. A state's shares are of its weight inside VASP's PAW spheres, and another division would give other shares.", "zero_of_the_shifts": "The blank only adds HfO₂ to HfO₂, which should shift nothing, yet its vacuum step lies 0.26 ± 0.05 V from that of the stack with no layer, for an unknown cause. So the zero of these shifts is unsure by about that much, and those from the blank were mostly more negative than the measured ones.", "threshold_shift_of_all_cells_V": {"mean": -0.618, "standard_error": 0.074, "cells": 128, "mean_from_the_stack_with_no_layer": -0.353}, "r2SCAN": {"vacuum_step_hafnia_less_silica_eV": -0.345, "slab_gap_eV": 4.082, "highest_filled_state_shares": {"O": 0.95, "Si": 0.0, "Hf": 0.03, "Sr": 0.0, "Gd": 0.01}, "lowest_empty_state_shares": {"O": 0.54, "Si": 0.4, "Hf": 0.03, "Sr": 0.01, "Gd": 0.03}, "threshold_shift_V": -0.623, "largest_force_left_eV_per_angstrom": 1.028, "dopants": {"Gd": {"effective_coordination_number": 5.77, "oxygen_bond_angstrom": 2.338, "share_of_its_oxygens_on_Si": 0.5, "share_of_its_oxygens_on_Hf": 0.69}, "Sr": {"effective_coordination_number": 5.4, "oxygen_bond_angstrom": 2.5, "share_of_its_oxygens_on_Si": 0.36, "share_of_its_oxygens_on_Hf": 0.73}}, "Si_O_Si_bridges": 40, "oxygens_on_one_Si": 15, "O_O_bonds": 0}, "structure_from_the_learned_potentials": {"cell_angstrom": [10.5, 10.5, 29.0], "elements": "O O O Si O O Si O O Si Si Si O O Si Si O Si O Si O Si Si Si O O Si O Si O O O Si Si O O Si O O Si O O Si O O O O O O O O O O Si O Si Si O O Si O O O O O O O O Si O O O O Hf Hf O O O O O O O O Hf Hf O O Hf O O O Hf O O O O Hf Hf O O O O Hf O Hf O O O Hf O Hf Hf O O O O O Hf Hf Hf O O O Hf Hf O O Hf O Hf O O O Hf O Hf O O O O Hf O Hf O Sr O O O Sr Gd Gd Gd O O O O O Gd O Gd Gd O O", "tags": "0110111100111100010000100000110111010111101111010000110011100111100010102121122122212112121111111122221112222122121112211221221112222211211222111111111111111111111", "positions_angstrom": [[9.99, 1.163, 5.204], [6.812, 1.192, 10.742], [0.257, 5.639, 9.414], [6.334, 0.602, 6.993], [10.375, 8.416, 9.118], [6.196, 6.177, 16.656], [7.048, 6.198, 15.261], [0.734, 9.525, 11.248], [8.33, 4.993, 7.696], [7.31, 4.896, 8.96], [1.065, 2.346, 8.798], [4.702, 8.373, 9.835], [10.461, 8.084, 16.636], [0.524, 2.947, 10.196], [10.016, 8.405, 7.584], [2.273, 7.023, 6.814], [2.165, 5.665, 5.915], [9.536, 5.891, 10.561], [5.89, 4.426, 8.28], [10.462, 2.546, 5.993], [2.137, 4.033, 7.985], [7.879, 7.685, 5.77], [6.687, 2.785, 11.156], [8.198, 4.75, 6.079], [9.816, 9.944, 7.083], [5.176, 10.099, 6.441], [4.969, 8.501, 6.663], [7.59, 0.715, 5.975], [9.072, 8.542, 15.812], [8.025, 6.045, 9.894], [8.616, 7.689, 7.208], [1.464, 2.599, 15.633], [0.088, 3.304, 11.828], [9.902, 8.801, 10.605], [2.608, 6.528, 8.338], [7.48, 3.591, 9.947], [9.007, 10.452, 5.758], [7.206, 3.134, 12.627], [2.663, 5.116, 10.462], [7.101, 10.31, 9.992], [3.071, 10.095, 12.343], [3.49, 7.952, 6.219], [3.342, 6.241, 11.501], [9.702, 7.338, 11.299], [8.567, 9.721, 10.473], [4.83, 0.367, 14.405], [8.546, 9.016, 5.006], [9.683, 4.662, 11.603], [6.987, 0.029, 8.358], [0.841, 7.789, 6.863], [8.214, 6.169, 5.236], [1.482, 3.083, 5.632], [4.584, 6.96, 10.662], [3.495, 9.992, 13.971], [6.249, 7.796, 5.925], [5.566, 3.624, 6.881], [1.829, 5.352, 9.121], [2.268, 7.462, 11.75], [2.292, 1.442, 9.029], [2.477, 4.132, 6.4], [10.492, 2.224, 7.575], [5.852, 6.496, 14.231], [5.946, 9.239, 10.42], [3.254, 9.13, 10.017], [5.117, 3.237, 11.287], [5.664, 2.043, 7.193], [4.088, 3.887, 6.252], [4.992, 8.235, 8.252], [2.302, 9.033, 11.346], [6.736, 4.058, 5.832], [1.473, 3.729, 12.596], [9.41, 3.754, 5.649], [3.56, 0.409, 21.98], [8.732, 0.429, 19.845], [2.148, 5.666, 22.465], [2.691, 3.26, 17.984], [5.201, 7.062, 18.89], [8.768, 2.168, 23.944], [8.77, 9.163, 23.945], [2.763, 5.638, 20.153], [1.032, 0.417, 22.179], [6.284, 3.918, 22.18], [0.71, 9.167, 23.991], [9.067, 7.465, 19.888], [10.064, 0.416, 23.572], [0.063, 4.853, 15.209], [2.415, 7.766, 17.943], [2.148, 9.166, 22.465], [4.757, 9.406, 19.559], [8.769, 5.668, 23.947], [0.334, 0.349, 16.799], [6.413, 2.4, 18.583], [7.664, 2.166, 20.295], [7.647, 9.148, 20.345], [7.753, 5.744, 20.324], [5.706, 1.901, 16.749], [3.453, 7.557, 19.722], [6.428, 8.946, 18.369], [8.812, 7.411, 21.987], [3.518, 9.164, 23.938], [8.812, 0.412, 21.988], [0.71, 2.167, 23.992], [0.997, 2.106, 17.69], [2.62, 5.737, 15.791], [2.009, 4.291, 14.501], [6.284, 0.419, 22.179], [3.559, 3.913, 21.981], [1.031, 3.916, 22.177], [4.812, 7.416, 23.566], [10.418, 3.836, 17.553], [7.4, 9.167, 22.472], [2.146, 2.167, 22.464], [10.054, 9.268, 19.332], [5.958, 2.166, 23.993], [5.352, 4.22, 19.078], [3.537, 8.465, 14.362], [10.21, 1.601, 19.192], [4.811, 0.415, 23.565], [10.064, 3.916, 23.571], [8.994, 3.769, 16.008], [2.302, 2.162, 20.398], [1.033, 7.416, 22.178], [6.285, 7.418, 22.181], [3.497, 3.716, 19.742], [4.812, 3.916, 23.566], [5.958, 5.666, 23.994], [5.414, 9.162, 16.699], [6.666, 5.657, 18.578], [3.849, 3.339, 14.508], [7.398, 2.167, 22.471], [3.517, 2.164, 23.935], [3.519, 5.668, 23.936], [0.712, 5.665, 23.991], [10.064, 7.415, 23.57], [7.19, 0.455, 18.455], [1.012, 9.372, 17.964], [3.561, 7.412, 21.98], [2.46, 0.451, 18.1], [2.245, 9.175, 20.292], [8.809, 3.915, 21.988], [7.399, 5.667, 22.473], [5.958, 9.168, 23.992], [3.461, 0.396, 19.875], [10.417, 6.281, 19.15], [9.589, 3.976, 19.808], [7.503, 4.662, 14.987], [8.019, 9.338, 16.753], [8.746, 1.916, 15.536], [3.095, 2.082, 11.285], [6.811, 0.338, 15.688], [3.634, 1.733, 15.89], [4.276, 7.289, 15.894], [2.293, 0.322, 14.681], [3.658, 5.461, 12.841], [4.769, 1.894, 19.628], [7.714, 3.952, 17.829], [9.33, 9.553, 14.582], [0.052, 0.864, 14.525], [8.365, 7.133, 15.331], [5.534, 4.314, 13.392], [0.864, 5.99, 17.112], [7.801, 7.39, 18.365], [10.119, 2.002, 12.608]]}, "structure_after_r2SCAN": {"cell_angstrom": [10.5, 10.5, 29.0], "elements": "O O O Si O O Si O O Si Si Si O O Si Si O Si O Si O Si Si Si O O Si O Si O O O Si Si O O Si O O Si O O Si O O O O O O O O O O Si O Si Si O O Si O O O O O O O O Si O O O O Hf Hf O O O O O O O O Hf Hf O O Hf O O O Hf O O O O Hf Hf O O O O Hf O Hf O O O Hf O Hf Hf O O O O O Hf Hf Hf O O O Hf Hf O O Hf O Hf O O O Hf O Hf O O O O Hf O Hf O Sr O O O Sr Gd Gd Gd O O O O O Gd O Gd Gd O O", "tags": "0110111100111100010000100000110111010111101111010000110011100111100010102121122122212112121111111122221112222122121112211221221112222211211222111111111111111111111", "positions_angstrom": [[9.99, 1.163, 5.204], [6.633, 1.278, 10.647], [0.183, 5.846, 9.306], [6.334, 0.602, 6.993], [10.273, 8.49, 9.127], [6.331, 6.787, 15.917], [7.168, 6.761, 14.496], [0.636, 9.683, 11.148], [8.33, 4.993, 7.696], [7.31, 4.896, 8.96], [1.19, 2.478, 8.68], [4.639, 8.438, 9.804], [10.35, 8.762, 16.071], [0.672, 3.314, 9.951], [10.016, 8.405, 7.584], [2.273, 7.023, 6.814], [2.165, 5.665, 5.915], [9.489, 6.038, 10.501], [5.89, 4.426, 8.28], [10.462, 2.546, 5.993], [2.137, 4.033, 7.985], [7.879, 7.685, 5.77], [6.725, 2.827, 11.13], [8.198, 4.75, 6.079], [9.816, 9.944, 7.083], [5.176, 10.099, 6.441], [4.969, 8.501, 6.663], [7.59, 0.715, 5.975], [8.998, 9.194, 15.169], [7.953, 6.095, 9.872], [8.616, 7.689, 7.208], [1.638, 2.967, 15.262], [0.134, 3.414, 11.569], [9.801, 8.919, 10.605], [2.608, 6.528, 8.338], [7.599, 3.6, 9.956], [9.007, 10.452, 5.758], [7.115, 2.868, 12.689], [2.555, 5.281, 10.51], [7.01, 10.365, 9.985], [2.923, 10.43, 12.052], [3.49, 7.952, 6.219], [3.247, 6.448, 11.48], [9.608, 7.454, 11.292], [8.455, 9.816, 10.514], [4.95, 0.901, 13.657], [8.546, 9.016, 5.006], [9.754, 4.795, 11.494], [6.987, 0.029, 8.358], [0.841, 7.789, 6.863], [8.214, 6.169, 5.236], [1.482, 3.083, 5.632], [4.517, 7.05, 10.643], [3.682, 10.356, 13.566], [6.249, 7.796, 5.925], [5.566, 3.624, 6.881], [1.738, 5.409, 9.146], [2.204, 7.692, 11.685], [2.357, 1.535, 9.023], [2.477, 4.132, 6.4], [10.492, 2.224, 7.575], [6.004, 6.843, 13.416], [5.839, 9.332, 10.419], [3.186, 9.195, 9.86], [5.299, 3.602, 11.186], [5.664, 2.043, 7.193], [4.088, 3.887, 6.252], [4.992, 8.235, 8.252], [2.212, 9.248, 11.175], [6.736, 4.058, 5.832], [1.477, 3.607, 12.474], [9.41, 3.754, 5.649], [3.615, 1.061, 21.337], [8.806, 1.088, 19.261], [2.202, 6.318, 21.822], [2.763, 3.925, 17.433], [5.087, 7.589, 18.045], [8.823, 2.819, 23.302], [8.825, 9.815, 23.303], [2.848, 6.262, 19.516], [1.087, 1.068, 21.537], [6.338, 4.569, 21.537], [0.765, 9.819, 23.349], [8.985, 8.158, 19.254], [10.119, 1.067, 22.929], [0.265, 5.376, 14.66], [2.424, 8.382, 17.328], [2.203, 9.818, 21.822], [4.833, 9.934, 19.062], [8.824, 6.319, 23.304], [0.279, 0.954, 16.386], [6.586, 3.034, 17.845], [7.679, 2.825, 19.656], [7.67, 9.823, 19.742], [7.722, 6.437, 19.661], [6.162, 2.565, 15.918], [3.507, 8.194, 19.101], [6.437, 9.772, 17.632], [8.866, 8.062, 21.344], [3.573, 9.816, 23.295], [8.867, 1.063, 21.346], [0.765, 2.819, 23.35], [1.111, 2.716, 17.235], [2.784, 6.138, 15.44], [2.233, 4.645, 14.198], [6.339, 1.07, 21.536], [3.614, 4.565, 21.339], [1.086, 4.568, 21.534], [4.866, 8.068, 22.924], [10.558, 4.463, 17.012], [7.455, 9.819, 21.83], [2.201, 2.819, 21.822], [10.056, 9.916, 18.779], [6.013, 2.818, 23.35], [5.481, 4.8, 18.419], [3.893, 8.824, 13.823], [10.282, 2.293, 18.727], [4.866, 1.067, 22.922], [10.119, 4.567, 22.928], [9.18, 4.391, 15.456], [2.476, 2.786, 19.767], [1.088, 8.067, 21.536], [6.34, 8.069, 21.539], [3.633, 4.364, 19.104], [4.866, 4.568, 22.923], [6.013, 6.318, 23.351], [5.002, 10.045, 16.328], [6.679, 6.336, 17.894], [3.959, 3.559, 14.24], [7.453, 2.819, 21.829], [3.572, 2.816, 23.292], [3.574, 6.319, 23.294], [0.766, 6.317, 23.348], [10.119, 8.067, 22.928], [7.347, 1.092, 17.847], [1.006, 9.967, 17.425], [3.616, 8.064, 21.337], [2.479, 1.032, 17.567], [2.288, 9.811, 19.645], [8.864, 4.566, 21.346], [7.454, 6.319, 21.831], [6.013, 9.82, 23.35], [3.575, 0.985, 19.271], [10.353, 6.994, 18.51], [9.586, 4.673, 19.173], [7.714, 5.218, 14.363], [7.717, 9.929, 15.87], [9.068, 2.577, 14.888], [3.308, 2.298, 11.204], [7.214, 1.264, 14.44], [3.949, 1.884, 15.715], [4.277, 7.812, 15.628], [2.539, 0.522, 14.518], [3.469, 5.642, 12.831], [4.819, 2.387, 18.555], [7.843, 4.664, 17.194], [9.311, 10.274, 13.997], [0.401, 1.359, 14.077], [8.446, 7.754, 14.58], [5.593, 4.605, 13.252], [0.935, 6.65, 16.533], [7.717, 8.131, 17.718], [9.973, 2.068, 12.041]]}, "run_times": ["melt and quench of 2 cells with the learned potential PET-MAD, 64 runs (163 atoms): 2,127 to 6,183 s each on 4 vCPUs (AMD EPYC, Intel Xeon).", "r²SCAN relaxation in VASP, 128 runs (163 atoms): 764 to 6,133 s each on 16 vCPUs (AMD EPYC, Intel Xeon).", "HSE06 single point in VASP, 4 runs (163 atoms): 1,410 to 1,821 s each on 16 vCPUs (AMD EPYC, Intel Xeon)."]}